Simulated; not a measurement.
{"formula": "Sn", "space_group": "Fm-3m", "property": "electron–phonon coupling and superconductivity", "method": {"name": "An attempt at harmonic phonons and their coupling to the electrons by linear response in PBEsol, with spin–orbit coupling", "program": "dft", "known_error": "In our tests on 11 heavy superconductors it gave 0.4 to 3.4 times the measured transition temperatures, and typically 0.8 times."}, "notes": ["The second relaxation has no spin–orbit coupling.", "It's in PBEsol since the DFT code's linear response in r²SCAN doesn't take spin–orbit coupling.", "The remaining notes are on the crystal's structure and ground state.", "r²SCAN puts grey tin, the reference for Sn, about 0.1 eV per atom too far below white tin, the metal (against the real difference in Mehl et al., arXiv:2010.07168). So a metal's formation energy can be about 0.1 eV too high for each Sn atom, as our fit to measured intermetallics also finds, with a wide scatter. That changes its energy above the hull only where elemental Sn is a competing phase."], "caution": "The crystal's structure or ground state is in some doubt; see the notes after the results.", "structure": {"cell": {"a": 4.781}, "sites": [["Sn", "4a", 0, 0, 0]], "relaxed_in": "r²SCAN", "starting_structure": "a calculated one from the Materials Project"}, "values": {"electron_phonon_coupling_lambda": null, "superconducting_temperature_K": null}, "ground_state": {"method": "r²SCAN", "program": "dft", "energy_above_hull_meV_per_atom": 246, "magnetic_order": "none"}, "notes_on_the_results": {"notes": ["No value is given. In PBEsol it has an imaginary harmonic phonon, of 2.9i meV at q = (1, 0, 0) in the reciprocal axes of the cell that is given. The crystal may distort, or be held by its atoms' own motion, or the functional may be wrong. A mode this small can also come from too few k-points. Over the two modes of that frequency, Sn has 100% of the atoms' mean square displacement. Of the mean square motion between Sn and its nearest neighbours (Sn), 25% is along the bonds and the rest across them. The run stops at the first phonon past about 2.5i meV, so any that it hadn't reached may be more strongly imaginary. There were 2 runs, in which the phonons' mesh, the k-points and the Fermi surface's mesh stood for supercells of the following widths. At 17, 50 and 120 Å, some phonons came out imaginary between the calculated wavevectors. At 20, 40 and 134 Å, a calculated phonon was imaginary, at 2.9i meV. For the linear response, the crystal was first relaxed again in PBEsol, where its volume is 3.0% smaller.", "The remaining notes are on the crystal's structure and ground state.", "The crystal's relaxation began in space group Immm with 1 atom in the primitive cell, and ended within 0.03 Å of the higher symmetry of space group Fm-3m.", "Started from a learned potential's guess instead, DFT relaxes the crystal into another form, with space group I4/mmm and 27.22 Å³ per atom, which is 16 meV per atom lower.", "Another structure of this formula, a measured one (COD 9008568) in space group Fd-3m, lies 246 meV per atom below the crystal."]}, "run_times": {"this_property": ["PBEsol single point (1 atom, 7×7×7 k-mesh): 5 s on 4 vCPUs (AMD EPYC).", "PBEsol relaxation, 2 runs (1 atom, 5 steps): 6 s (15×15×15 k-mesh) and 9 s (20×20×20 k-mesh) on 4 vCPUs (AMD EPYC).", "PBEsol+SOC DFPT electron–phonon coupling with its ground state, Boltzmann resistivity and Eliashberg equations, stopped early after an imaginary phonon, 2 runs (1 atom): 1.7 min (12×12×12 k-mesh, 6×6×6 q-mesh) and 3.3 min (15×15×15 k-mesh, 5×5×5 q-mesh) on 60 vCPUs (AMD EPYC).", "Together these used 5.0 vCPU-hours."]}}